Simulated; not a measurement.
{"formula": "Sr2Ni(SeO3)2Cl2", "space_group": "P2_1/c", "property": "relaxed structure and formation energy", "method": {"name": "r²SCAN+U (U = 2.4 eV on Ni)", "program": "dft", "known_error": "On oxides and halides with a U in our tests, it missed measured formation enthalpies by 0.03 eV per atom and volumes by 1% on average. Its competing phases and elements may have used one too. Put on one zero, their energies agreed within 0.13 meV per atom in nine of ten, but about one magnetic run in fifty ended in another state."}, "notes": ["A learned potential took the relaxation's first steps, and DFT finished it. No distortion of lower symmetry was looked for, except any that an order of spins or orbitals brings, so the crystal may be unstable against one.", "The hull is built from a list of measured and predicted phases of these elements, in the same method. Most of those were relaxed by a learned potential and then loosely by DFT, which in a few left the potential's cell as it was.", "The energies of the metals with a U, and of O₂, F₂ and Cl₂, each have a shift that is fitted to measured formation enthalpies.", "A label such as O1 counts that element's sites, in the structure's order.", "Our list of phases has no other structure of this formula, so none was compared.", "Its gap is called direct or indirect in the zone of the magnetic cell, which is twice as large as the crystal's primitive cell and folds its bands.", "In our tests on oxides of divalent Mn or Ni, the gap in r²SCAN with a U was mostly too narrow, by up to 1.8 eV.", "r²SCAN+U can choose the wrong magnetic order, or give one to a crystal that really has none."], "values": {"formation_energy_eV_per_atom": -1.924, "energy_above_hull_meV_per_atom": 0, "band_gap_eV": 3.87, "gap_is_direct": false, "least_direct_gap_eV": 3.89, "density_g_per_cm3": 4.4, "volume_Å3_per_atom": 16.21, "magnetic_order": "antiferromagnetic", "kind_of_order_is_decided_in_this_method": true, "net_moment_μB_per_formula_unit": 0.0, "dimensions_of_bonding": 3, "is_polar": false, "nearest_neighbours_Å": {"Se–O": 1.68, "Ni–O": 2.08, "Ni–Cl": 2.45, "Sr–O": 2.51}, "neighbours": {"Sr": "6 O at 2.51 to 2.88 Å and 3 Cl (1 at 3.03, 1 at 3.18 and 1 at 3.38 Å) [1 more O at 3.42 Å]", "Ni": "4 O at 2.08 Å and 2 Cl at 2.45 Å [NiO₄Cl₂ octahedron, angles 85 to 95°]", "Se": "3 O (1 at 1.68, 1 at 1.72 and 1 at 1.73 Å) [SeO₃ trigonal pyramid]", "Cl": "1 Ni at 2.45 Å and 3 Sr (1 at 3.03, 1 at 3.18 and 1 at 3.38 Å)", "O1 and O2": "1 Se at 1.72 to 1.73 Å, 1 Ni at 2.08 Å (Se–O–Ni 116 to 123°) and 2 Sr at 2.58 to 2.88 Å", "O3": "1 Se at 1.68 Å and 2 Sr at 2.51 and 2.63 Å"}, "shortest_distances_of_other_pairs_Å": {"Sr–Se": 3.45, "Sr–Ni": 3.79}, "lowest_mixture_of_other_formulas": [{"formula": "Sr3(SeO3)2Cl2", "space_group": "C2", "share_of_atoms": 0.667, "formation_energy_eV_per_atom": -2.328, "structure_is_from": "the Materials Project"}, {"formula": "NiSeO3", "space_group": "C2/c", "share_of_atoms": 0.256, "formation_energy_eV_per_atom": -1.089, "structure_is_from": "the Materials Project"}, {"formula": "NiCl2", "space_group": "R-3m", "share_of_atoms": 0.077, "formation_energy_eV_per_atom": -1.044, "structure_is_from": "the Materials Project"}], "energy_above_that_mixture_meV_per_atom": -12}, "structure": {"cell": {"a": 5.351, "b": 6.466, "c": 13.082, "beta": 111.37}, "sites": [["Sr", "4e", 0.2832, 0.2013, 0.7667], ["Ni", "2a", 0, 0, 0], ["Se", "4e", 0.4212, 0.74, 0.927], ["Cl", "4e", 0.0622, 0.6773, 0.1041], ["O", "4e", 0.1244, 0.6249, 0.3797], ["O", "4e", 0.3835, 0.0778, 0.1056], ["O", "4e", 0.3812, 0.5722, 0.8246]], "relaxed_in": "r²SCAN+U (U = 2.4 eV on Ni)", "before_relaxation": {"source": "a calculated one from the Materials Project", "space_group": "P2_1/c", "cell": {"a": 5.343, "b": 6.47, "c": 13.042, "beta": 111.36}, "sites": [["Sr", "4e", 0.2825, 0.2008, 0.7666], ["Ni", "2a", 0, 0, 0], ["Se", "4e", 0.4223, 0.7403, 0.9285], ["Cl", "4e", 0.0628, 0.6788, 0.1035], ["O", "4e", 0.124, 0.6244, 0.3801], ["O", "4e", 0.3824, 0.0772, 0.105], ["O", "4e", 0.3819, 0.5718, 0.8254]]}}, "notes_on_the_results": {"notes": ["Through its 3 Cl and 6 O, Sr shares faces with 2 Sr, edges with 2 Sr, 3 Ni and 2 Se, and corners with 2 Sr, 1 Ni and 2 Se. Through its 2 Cl and 4 O, Ni shares edges with 6 Sr, and corners with 2 Sr and 4 Se. Through its 3 O, Se shares edges with 2 Sr, and corners with 2 Sr and 2 Ni.", "The formation energy is relative to fcc Sr (ferromagnetic in r²SCAN, unlike the real metal; the moments lower that metal by about 8 meV per Sr atom), Ni's fitted energy, trigonal Se, Cl₂'s fitted energy and O₂'s fitted energy.", "The relaxed crystal is itself among the listed phases, one from the Materials Project, and the Materials Project or the COD lists a sample in its space group.", "Occupations of the d shells' natural orbitals, out of 1 for each spin, with U = 2.4 eV on Ni: Ni, majority 1.00 × 3, 0.99 × 2 and minority 1.00 × 3, 0.14 × 2."]}, "run_times": {"relaxation_and_ground_state": ["The learned potential PET-OMat, first guess at the structure, which DFT may not use (26 atoms): 11 s on 4 vCPUs (AMD EPYC).", "r²SCAN+U single point, 14 runs (spin-polarised): from 9 s (26 atoms, 24 k-points, light settings) to 40 s (52 atoms, 48 k-points) on 16 vCPUs (AMD EPYC), summing to 4.5 min.", "r²SCAN+U single point (26 atoms, 24 k-points, light settings): 21 s on 4 vCPUs (AMD EPYC).", "r²SCAN+U relaxation (26 atoms, 24 k-points, spin-polarised, 7 steps): 21 s on 16 vCPUs (AMD EPYC).", "r²SCAN+U single point with band energies, 3 runs (52 atoms, 48 k-points, spin-polarised): from 51 s (bands at 10 k-points) to 2.4 min (bands at 49 k-points) on 16 vCPUs (AMD EPYC), summing to 5.3 min.", "Together these used 2.7 vCPU-hours."]}}